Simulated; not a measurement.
{"fragment": "Al", "formula": "Al", "face": "CoAl(110)", "about": "Part of a network of reactions for the thermal atomic layer deposition of CoAl on itself. The slab was cut from the crystal at rev-vdW-DF2's lattice (a = 2.839 Å), and is 6.2 Å thick, with its lowest 50% of atoms held and Al and Co outermost. It's the face that NiAl and RhAl have lowest in rev-vdW-DF2, and its surface energy is 5% above that of CoAl's own lowest, (210), at the middle of the film's range of chemical potentials. In rev-vdW-DF2's tests of this slab with Cl, CO and an adatom, a finer k-mesh than the energies' moved an energy of adsorption by up to 0.02 eV (0.8%), a wider cell (where the site was the same) by 0.006 eV (0.3%), and more held layers by 0.04 eV (1.9%), where the percentages are of those energies' mean size. The clean slab has no moment in rev-vdW-DF2, but r²SCAN+rVV10 has a magnetic state that is 41 meV an atom lower, which isn't used.", "method": "Plane-wave PAW DFT. rev-vdW-DF2 made the structures and vibrations, from starts that learned potentials proposed, and r²SCAN+rVV10, optB88-vdW and RPBE are single points on those structures. optB88-vdW is close kin to rev-vdW-DF2, so their agreement shows little, and RPBE has no dispersion, so it binds large fragments too weakly. A star marks what is adsorbed. Each fragment is alone in its cell on a clean face, where a film that grows is crowded and rough. Energies are electronic, with no zero-point energy unless they say so. The slab is Al32Co32, with its lowest 32 atoms held, in a cell of 0.91 nm² by 22.5 Å, with a dipole correction. Its k-mesh is 2×2 shifted for structures and 3×3 shifted for energies, which are extrapolated from a Gaussian smearing of 0.2 eV. Each energy had a search for lower electronic states. rev-vdW-DF2's also tested for a magnet, and the other methods have spin only where it found one. Free molecules and solids were relaxed in rev-vdW-DF2 too, in cells and meshes of their own, and each method has one cutoff for them and the slab. Atoms count as bonded within 1.22 times the sum of their covalent radii plus 0.1 Å, and hollows of different stacking aren't told apart. Wavenumbers are with the slab held still, so by the reduced mass the stretch of a bond to one of its atoms is too low, by up to about half where that atom is much the lighter.", "search": "The learned potential PET-MAD relaxed 32 starts, which were made by docking it at random sites. Another learned potential relaxed 48 more starts. DFT relaxed 2 of the proposed structures.", "known_errors": ["Against 9 binding energies of H, O and small molecules on Ru, Rh and Ir, derived from measurements, the mean absolute error was 0.33 eV (29% of the mean size) in rev-vdW-DF2, 0.49 (43%) in r²SCAN+rVV10, 0.33 (29%) in optB88-vdW and 0.29 (25%) in RPBE. In rev-vdW-DF2, all of them were too strong. RPBE's error is mostly that of NH₃ and two alkanes, which it binds too weakly or not at all. In rev-vdW-DF2, 7 differences between them of over 0.2 eV (0.61 on average) were 25% off, and 100% had the right sign. So rev-vdW-DF2 missed our pass mark (0.2 eV and 25%, with differences under 50% off and 85% right in sign). Trends between faces are barely tested. No measured case had a halogen, a precursor or a large ligand, or was on Mo or a compound.", "A random 75 early fragments were searched again, about three times as hard and from another seed. In rev-vdW-DF2 that found a state over 0.1 eV lower (3% of a mean formation energy) in 6 of them, by at most 0.8 eV. The larger ones among them had had about 50 to 65 starts on PET-MAD, where later ones have 112."], "formation_energy_eV": {"reaction": "Al(solid) → Al*", "rev-vdW-DF2": -0.56, "r²SCAN+rVV10": -0.54, "optB88-vdW": -0.6, "RPBE": -0.34, "range": "0.26 eV, 51% of their mean size (0.06 eV without RPBE)", "signs": "agree"}, "in_rev-vdW-DF2": {"bonded": "Al to 2 Al and 2 Co", "bonds_to_the_slab_Å": {"Al1–Co(s)": [2.3, 2.31], "Al1–Al(s)": [2.74, 2.74]}, "bader_charge_e": 0.82, "work_function_eV": {"clean": 5.0, "with_it": 4.62}, "d_band_centre_of_the_bonded_atoms_when_clean_eV": -0.72, "largest_move_of_a_slab_atom_Å": 0.13, "wavenumbers_cm-1": "174 187 289", "structure_Å": "Al1 0.00 0.00 1.68; Al(s) -1.71 1.20 -0.10; Al(s) 1.70 -1.21 -0.10; Co(s) 0.82 1.16 -0.14; Co(s) -0.83 -1.17 -0.13"}, "run_times": ["a search for a fragment's poses with the learned potential PET-MAD (65 atoms): 62 s on 16 vCPUs (AMD EPYC).", "relaxations with a learned potential, and not DFT (65 atoms): 6 s on one shared H100.", "rev-vdW-DF2 relaxation of a slab, 3 runs (64 to 65 atoms): 17 to 76 s each on 16 vCPUs (AMD EPYC).", "rev-vdW-DF2 single point on a slab, with a search for lower electronic states, 3 runs (64 to 65 atoms): 11 to 355 s each on 16 vCPUs (AMD EPYC).", "r²SCAN+rVV10 single point on a slab, with a search for lower electronic states, 2 runs (64 to 65 atoms): 62 to 103 s each on 16 vCPUs (AMD EPYC).", "optB88-vdW single point on a slab, with a search for lower electronic states, 2 runs (64 to 65 atoms): 23 to 35 s each on 16 vCPUs (AMD EPYC, Intel Xeon).", "RPBE single point on a slab, with a search for lower electronic states, 2 runs (64 to 65 atoms): 15 to 34 s each on 16 vCPUs (AMD EPYC).", "rev-vdW-DF2 force constants of an adsorbate by finite differences in the DFT code (65 atoms): 65 s on 16 vCPUs (AMD EPYC)."]}